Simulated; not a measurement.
{"formula": "Rb2SrMgH6", "space_group": "Fm-3m", "property": "electric field gradients and quadrupole couplings", "method": {"name": "r²SCAN", "program": "dft", "known_error": "In our tests on 74 crystals, 83 quadrupole couplings of various elements lay typically 10% from the measured ones, and within 25% four times in five, though small ones can be far off."}, "notes": ["The gradients are for atoms at rest. Vzz is the tensor's principal value of largest size. A coupling is the size of eQVzz/h, for the isotope's tabulated quadrupole moment Q (Stone, IAEA, INDC(NDS)-0833, 2021).", "Our tests had no ²H.", "The remaining notes are on the crystal's structure and ground state.", "The gap in r²SCAN is typically 20 to 30% too narrow, by our tests."], "values": {"sites": {"Rb": {"Vzz_1e21_V_per_m2": 0.0}, "Sr": {"Vzz_1e21_V_per_m2": 0.0}, "Mg": {"Vzz_1e21_V_per_m2": 0.0}, "H": {"Vzz_1e21_V_per_m2": 0.45, "asymmetry": 0.0, "Vzz_axis": "along ⟨100⟩ (towards a neighbouring Mg)", "isotope": "2H", "quadrupole_coupling_size_MHz": 0.031, "highest_NQR_line_MHz": 0.023}}}, "structure": {"cell": {"a": 8.829}, "sites": [["Rb", "8c", 0.25, 0.25, 0.25], ["Sr", "4a", 0, 0, 0], ["Mg", "4b", 0.5, 0.5, 0.5], ["H", "24e", 0.2726, 0, 0]], "relaxed_in": "r²SCAN", "starting_structure": "a calculated one from the Open Quantum Materials Database"}, "ground_state": {"method": "r²SCAN", "program": "dft", "energy_above_hull_meV_per_atom": 42, "magnetic_order": "none"}, "notes_on_the_results": {"notes": ["Among the atoms of H, Vzz lies along 3 different directions."]}, "run_times": {"this_property": ["r²SCAN single point with electric field gradients (10 atoms, 6×6×6 k-mesh): 6 s on 4 vCPUs (Intel Xeon)."]}}